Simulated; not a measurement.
{"step": "Co(CH2CHCH2)(CO)* → Co(CH2CHCH2)* + CO*", "face": "CoSi(100)", "about": "Part of a network of reactions for the thermal atomic layer deposition of CoSi on itself. The slab was cut from the crystal at rev-vdW-DF2's lattice (a = 4.419 Å), and is 7.5 Å thick, with its lowest 50% of atoms held and Co and Si outermost. In rev-vdW-DF2 it had the lowest surface energy, by only 1 to 3%, of 29 endings of 6 low-index faces that aren't polar, each in its smallest cell, at chemical potentials midway between those of the film's equilibria with its two neighbouring solids. In rev-vdW-DF2's tests of this slab with Cl, CO and an adatom, a finer k-mesh than the energies' moved an energy of adsorption by up to 0.008 eV (0.5%), a wider cell (where the site was the same) by 0.005 eV (0.3%), and more held layers by 0.01 eV (0.7%), where the percentages are of those energies' mean size. The clean slab has no moment in rev-vdW-DF2, but r²SCAN+rVV10 has a magnetic state that is 20 meV an atom lower, which isn't used.", "method": "Plane-wave PAW DFT in our DFT code. rev-vdW-DF2 made the structures and vibrations, from starts that learned potentials proposed, and r²SCAN+rVV10, optB88-vdW and RPBE are single points on those structures. optB88-vdW is close kin to rev-vdW-DF2, so their agreement shows little, and RPBE has no dispersion, so it binds large fragments too weakly. A star marks what is adsorbed. Each fragment is alone in its cell on a clean face, where a film that grows is crowded and rough. Energies are electronic, with no zero-point energy unless they say so. The slab is Co48Si48, with its lowest 48 atoms held, in a cell of 1.17 nm² by 25 Å, with a dipole correction. Its k-mesh is 2×2 shifted for structures and 3×3 for energies, which are extrapolated from a Gaussian smearing of 0.2 eV. Each energy had a search for lower electronic states. rev-vdW-DF2's also tested for a magnet, and the other methods have spin only where it found one. Wavenumbers are with the slab held still, so by the reduced mass the stretch of a bond to one of its atoms is too low, by up to about half where that atom is much the lighter. Reactants and products are each at their lowest found, and apart, from runs that aren't among those timed here. Atoms count as bonded within 1.22 times the sum of their covalent radii plus 0.1 Å, and hollows of different stacking aren't told apart.", "search": "The learned potential PET-MAD began 18 scans and 40 guesses with the bonds half made, and refined the lowest, which it also tried at 24 other places. Another learned potential climbed from 32 copies of the lowest tops. DFT tried 3 of the lowest paths, and a lower one may exist. Moves between sites and conformers are taken to be faster than the step. One calculator jumped between all these structures, which is the likely cause of any warning on its trajectory's energy.", "known_errors": ["Against 15 barriers of small molecules on Ru, Rh, Ir and NiAl, derived from measurements (three are those of functionals that match molecular beams, one of them RPBE), the mean absolute error was 0.41 eV (46% of the mean size) in rev-vdW-DF2, 0.50 (55%) in r²SCAN+rVV10, 0.35 (39%) in optB88-vdW and 0.16 (18%) in RPBE. On average rev-vdW-DF2 put the 7 from the gas 0.56 eV (77%) too low, the 5 splittings on the surface 0.29 eV (31%) too low and the 3 recombinations 0.28 eV (22%) too high. In rev-vdW-DF2, 29 differences between them of over 0.2 eV (0.87 on average) were 58% off, and 86% had the right sign. So rev-vdW-DF2 missed our pass mark (0.2 eV and 25%, with differences under 50% off and 85% right in sign). RPBE met it. Trends between faces are barely tested. No measured case had a halogen, a precursor or a large ligand, or was on Mo or a silicide.", "In all 26 whole reactions that were checked against tabulated enthalpies (of metal halides, carbonyls and RuO₄), all four methods put the way from the gaseous precursor to the film too far uphill, by a mean 1.6 to 1.9 eV a molecule (47% to 57% of the mean size). Their spread doesn't show this error, and how it's shared among the steps is unknown.", "A random 162 steps were searched again on PET-MAD alone, about three times as hard and from another seed. In rev-vdW-DF2 its top was over 0.1 eV lower (about 14% of a typical barrier) in 24, and that much higher in 11. Only 10 of the lower ones were converged saddles that lead to the products, and those were at most 0.5 eV lower.", "As a test of the program alone, VASP made r²SCAN+rVV10 single points on the same structures for 1099 steps of smaller fragments without spin. Its barriers differed from our DFT code's by a mean 0.004 eV (0.6% of their mean size), and by at most 0.03."], "outcome": "The top is a saddle that was converged on DFT's forces, with a negative curvature along its mode. DFT relaxations from its two sides gave the structures before and after it. Those could stop at 0.05 eV/Å, so either may be a shelf and no true minimum.", "top_above_the_reactants_eV": {"rev-vdW-DF2": 0.35, "r²SCAN+rVV10": 0.32, "optB88-vdW": 0.28, "RPBE": 0.23, "range": "0.12 eV, 41% of their mean size (0.07 eV without RPBE)"}, "reaction_energy_eV": {"rev-vdW-DF2": -0.12, "r²SCAN+rVV10": -0.2, "optB88-vdW": -0.16, "RPBE": -0.27, "range": "0.15 eV, 80% of their mean size (0.08 eV without RPBE)", "signs": "agree"}, "rates": {"about": "By transition-state theory, at kT/h over the highest in free energy of the top and the two sides, with no tunnelling, diffusion or count of equivalent paths. Where two fragments meet, a constant is per site, and is to be multiplied by both coverages. The adsorbate's atoms vibrate harmonically on a rigid slab, with imaginary modes and those under 50 cm⁻¹ raised to that, which understates the entropy of what is loosely bound.", "°C": [200, 300, 400], "forward": {"rev-vdW-DF2_zero_point_change_to_the_top_eV": 0.03, "rev-vdW-DF2_prefactor_over_the_top_at_300_°C_per_s": "3.1e+13", "log10_rate_constant_per_s": {"rev-vdW-DF2": [9.4, 10.2, 10.7], "r²SCAN+rVV10": [9.8, 10.5, 11.0], "optB88-vdW": [10.1, 10.8, 11.2], "RPBE": [10.7, 11.2, 11.6], "range": [1.3, 1.0, 0.9], "range_without_RPBE": [0.7, 0.6, 0.5]}}, "backward": {"rev-vdW-DF2_zero_point_change_to_the_top_eV": 0.01, "rev-vdW-DF2_prefactor_over_the_top_at_300_°C_per_s": "4.0e+12", "log10_rate_constant_per_s": {"rev-vdW-DF2": [7.5, 8.4, 9.0], "r²SCAN+rVV10": [6.9, 7.9, 8.6], "optB88-vdW": [7.7, 8.6, 9.2], "RPBE": [7.1, 8.1, 8.8], "range": [0.8, 0.7, 0.6], "range_without_RPBE": [0.8, 0.7, 0.6]}}}, "in_rev-vdW-DF2": {"apart": {"Co(CH2CHCH2)(CO)*": "Co to 3 Co and 2 Si; C to 1 Si; C to 1 Co (×2); H to 1 Co", "Co(CH2CHCH2)*": "Co to 3 Co and 2 Si; C to 1 Co", "CO*": "C to 1 Co"}, "along_the_path": {"before": {"eV_against_the_top_on_the_structures_mesh": -0.23, "parting_Co1–C10_Å": 1.86, "bonded": "Co to 1 Co and 2 Si; C to 1 Co (×2)"}, "top": {"eV_against_the_top_on_the_structures_mesh": 0.0, "parting_Co1–C10_Å": 2.37, "bonded": "Co to 3 Co and 2 Si; C to 1 Co"}, "after": {"eV_against_the_top_on_the_structures_mesh": -0.2, "parting_Co1–C10_Å": 3.31, "bonded": "Co to 2 Co and 2 Si; C to 1 Co (×2)"}}, "at_the_top": {"bonds_to_the_slab_Å": {"Co1–Si(s)": [2.23, 2.23], "Co1–Co(s)": [2.56, 2.73, 2.73], "C10–Co(s)": [1.76]}, "own_bonds_Å": {"Co1–C2": 2.1, "Co1–C5": 1.97, "C2–C5": 1.41, "Co1–C7": 2.1, "C5–C7": 1.43, "C10–O11": 1.17}, "bader_charge_e": -0.46, "bader_charges_e": {"Co1": 0.09, "C2": -0.12, "C5": -0.09, "C7": -0.2, "C10": 0.8, "O11": -1.12}, "work_function_eV": {"clean": 4.79, "with_it": 4.72}, "d_band_centre_of_the_bonded_atoms_when_clean_eV": -1.15, "largest_move_of_a_slab_atom_Å": 0.18, "wavenumbers_cm-1": "121i 52 59 85 117 162 189 191 308 331 372 412 443 465 518 697 745 873 905 923 939 992 1182 1214 1357 1424 1464 1897 2984 3023 3053 3072 3126", "structure_Å": "Co1 0.00 0.00 1.24; C2 -0.52 1.06 2.99; H3 0.18 1.76 3.43; H4 -1.52 1.44 2.80; C5 -0.33 -0.33 3.16; H6 0.57 -0.71 3.65; C7 -1.21 -1.22 2.46; H8 -2.26 -0.90 2.39; H9 -1.07 -2.30 2.56; C10 2.18 0.73 1.81; O11 2.53 0.82 2.93; Co(s) -1.68 0.25 -0.89; Si(s) 0.49 -0.75 -0.80; Si(s) -0.12 1.91 0.09; Co(s) -1.03 -2.22 0.04; Co(s) 2.15 0.74 0.06"}}, "run_times": ["a search for a fragment's poses with the learned potential PET-MAD (107 atoms): 1,167 s on 16 vCPUs (AMD EPYC).", "a search for a step's saddles with the learned potential PET-MAD (107 atoms): 1,659 s on 16 vCPUs (AMD EPYC).", "rev-vdW-DF2 search for a saddle and its ends in our DFT code, with the learned potential PET-MAD choosing the steps, 2 runs (107 atoms): 499 to 1,199 s each on 16 vCPUs (AMD EPYC, Intel Xeon).", "rev-vdW-DF2 relaxation of a slab in our DFT code (96 atoms): 26 s on 16 vCPUs (AMD EPYC).", "rev-vdW-DF2 single point on a slab in our DFT code, with a search for lower electronic states, 3 runs (96 to 107 atoms): 18 to 704 s each on 16 vCPUs (AMD EPYC).", "r²SCAN+rVV10 single point on a slab in our DFT code, with a search for lower electronic states, 2 runs (96 to 107 atoms): 173 to 259 s each on 16 vCPUs (AMD EPYC).", "optB88-vdW single point on a slab in our DFT code, with a search for lower electronic states, 2 runs (96 to 107 atoms): 42 to 113 s each on 16 vCPUs (AMD EPYC).", "RPBE single point on a slab in our DFT code, with a search for lower electronic states, 2 runs (96 to 107 atoms): 36 to 80 s each on 16 vCPUs (AMD EPYC).", "searches for saddles and their ends with a learned potential, and not DFT (107 atoms): 80 s on one shared H100.", "rev-vdW-DF2 force constants of an adsorbate by finite differences in our DFT code, 2 runs (107 atoms): 608 to 794 s each on 16 vCPUs (AMD EPYC)."]}